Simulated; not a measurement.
{"formula": "Be4Te3Se", "space_group": "P-4m2", "property": "infrared spectrum", "method": {"name": "r²SCAN, from the harmonic vibrations at Γ and the Born charges", "program": "dft", "known_error": "In our tests of r²SCAN on 200 measured infrared and Raman lines of 41 crystals, half of the frequencies were within 1.6% and nine in ten within 7%, soft ones worst, but no intensity was compared with a measurement."}, "notes": ["By symmetry, the optical modes are 3A1, seen in Raman spectra alone; and 4B2 + 7E, seen in both Raman and infrared spectra.", "Only a few kinds of bond are examined in naming a mode's motion, so it may also stretch others.", "The lines are at their harmonic, transverse frequencies. Stability away from Γ wasn't calculated. Intensities are areas, averaged over directions and for a mole of the formula as it's written. A relative one has the largest as 100, and is null where symmetry forbids the line. Brackets give the direction of the field that is absorbed. Only the main shares of the kinetic energy are given.", "The values leave out spin–orbit coupling.", "The remaining notes are on the crystal's structure and ground state.", "The gap in r²SCAN is typically 20 to 30% too narrow, by our tests.", "With spin–orbit coupling a gap in r²SCAN is usually too narrow, so it needn't be nearer the real one than the gap without."], "values": {"infrared_active_lines": 11, "strongest_line_cm-1": 470, "its_intensity_km_per_mol": 1679, "total_intensity_km_per_mol": 3218, "highest_polar_longitudinal_frequency_cm-1": 531, "lines": [{"frequency_cm-1": 80, "symmetry": "E (⊥ c)", "relative_intensity": 0, "raman_active": true, "kinetic_energy": "Te 94%"}, {"frequency_cm-1": 86, "symmetry": "E (⊥ c)", "relative_intensity": 0, "raman_active": true, "kinetic_energy": "Te 77%, Se 17%"}, {"frequency_cm-1": 118, "symmetry": "E (⊥ c)", "relative_intensity": 0, "raman_active": true, "kinetic_energy": "Se 57%, Te 36%"}, {"frequency_cm-1": 119, "symmetry": "A1", "relative_intensity": null, "raman_active": true, "kinetic_energy": "Te 97%"}, {"frequency_cm-1": 130, "symmetry": "B2 (∥ c)", "relative_intensity": 0, "raman_active": true, "kinetic_energy": "Te 64%, Se 33%"}, {"frequency_cm-1": 177, "symmetry": "B2 (∥ c)", "relative_intensity": 0, "raman_active": true, "kinetic_energy": "Te 53%, Se 47%"}, {"frequency_cm-1": 370, "symmetry": "E (⊥ c)", "relative_intensity": 27, "raman_active": true, "kinetic_energy": "Be 91%", "motion": "stretches Be–Se"}, {"frequency_cm-1": 435, "symmetry": "E (⊥ c)", "relative_intensity": 0, "raman_active": true, "kinetic_energy": "Be 95%", "motion": "stretches Be–Te"}, {"frequency_cm-1": 450, "symmetry": "E (⊥ c)", "relative_intensity": 0, "raman_active": true, "kinetic_energy": "Be 94%", "motion": "stretches Be–Te"}, {"frequency_cm-1": 463, "symmetry": "B2 (∥ c)", "relative_intensity": 64, "raman_active": true, "kinetic_energy": "Be 92%", "motion": "stretches Be–Te"}, {"frequency_cm-1": 470, "symmetry": "E (⊥ c)", "relative_intensity": 100, "raman_active": true, "kinetic_energy": "Be 94%", "motion": "stretches Be–Te"}, {"frequency_cm-1": 527, "symmetry": "A1", "relative_intensity": null, "raman_active": true, "kinetic_energy": "Be 97%", "motion": "stretches Be–Te"}, {"frequency_cm-1": 531, "symmetry": "B2 (∥ c)", "relative_intensity": 0, "raman_active": true, "kinetic_energy": "Be 96%", "motion": "stretches Be–Te"}, {"frequency_cm-1": 552, "symmetry": "A1", "relative_intensity": null, "raman_active": true, "kinetic_energy": "Be 100%", "motion": "stretches Be–Te"}]}, "structure": {"cell": {"a": 3.92, "c": 11.049}, "sites": [["Be", "2g", 0, 0.5, 0.13], ["Be", "2g", 0, 0.5, 0.6103], ["Te", "1a", 0, 0, 0], ["Te", "2f", 0.5, 0.5, 0.2595], ["Se", "1d", 0, 0, 0.5]], "relaxed_in": "r²SCAN", "starting_structure": "a calculated one, made by putting other elements into a structure from the Materials Project or the Crystallography Open Database and relaxing it with the learned potential PET-OMat"}, "ground_state": {"method": "r²SCAN", "program": "dft", "energy_above_hull_meV_per_atom": 28, "magnetic_order": "none"}, "notes_on_the_results": {"notes": ["The Born charges, as means over directions and each element's atoms, are 1.50 for Be, −1.37 for Te and −1.90 for Se."]}, "run_times": {"this_property": ["r²SCAN DFPT Γ-point phonons, permittivity and Born charges with their ground state (8 atoms, 100 k-points, further k-points of its own for the field's response): 30 s on 16 vCPUs (AMD EPYC)."]}}